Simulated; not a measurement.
{"material": "amorphous Nb₀.₇Si₀.₃O₂.₃₅ on GaN", "family": "amorphous insulators on GaN and silicon carbide", "design": {"channel": "GaN", "host": "Nb", "guest": "Si", "share": 0.3, "nitrogen": 0}, "what": "one cell of amorphous Nb₀.₇Si₀.₃O₂.₃₅", "formula": "Nb22O73Si9", "method": "Quenched from the melt with the learned potential PET-MAD, which also gave the vibrations, and relaxed with its cell in r²SCAN (our DFT code). The gap with vibrations is from one snapshot, so its difference from the gap at rest is noisy. A gap is at Γ. It passes over one filled level for every 20 anions, and up to as many empty ones that are spread over fewer than ten atoms. The number of empty levels that are passed over is 0 in r²SCAN, 0 in HSE06, and in dielectric-dependent PBE0 0 at rest and 1 in the snapshot. So those four gaps may not all end on the same level. With no empty level passed over in each, and the same filled ones, the gaps would be 3.57, 4.62, 5.65 and 5.30 eV. Our DFT code is version 0.2.0, and VASP is version 6.6.1, in our patched build r10. PET-MAD gives forces in two ways, as the gradient of its energy and by a quicker direct prediction, which needn't agree with it. This cell was quenched with the gradient, and the glasses in the method's own check against measurements with the direct forces. The optical permittivity is from r²SCAN in VASP.", "check_against_measurements": {"summary": "Barriers for holes were compared with 18 photoemission values from three groups, mostly of simple oxides on GaN. A change of insulator within one group's values was 0.63 eV off, against 1.03 eV for predicting no change, but among the metal oxides alone it was hardly better than predicting no change. Barriers for electrons failed the same check (1.6 eV off, no better than no change), and oxynitrides, the interface's own dipole and the other properties are unchecked.", "properties": {"barrier for holes": {"bar": "missed, with an error in a change of 0.63 eV, where 0.5 was allowed and predicting no change gives 1.03", "least_change_taken_as_resolved": "0.65 eV"}}, "failed": {"barrier for electrons": "an error in a change of 1.63 eV, against a bar of 0.50 and 1.60 for predicting no change"}}, "known_limit": "Against 12 measured cases on GaN and SiC, ten of this method's conduction edges were within about 0.8 eV, as often high as low. MgO's was about 3 eV too low, and that of an oxide of Al and Ti 1.5 eV too high. So a change in the barrier for electrons between insulators was no better than predicting none.", "caveats": ["By our own rule, a cell is partly crystallised if its cations' strongest Bragg peak is over half a perfect crystal's. Glassy ones have 0.15 to 0.4 of it, and some lie between.", "The hybrid's gaps of these glasses can miss those of real films by about 2 eV either way. Silica's is 9.9 eV against a measured 8.9 (Afanas'ev and Stesmans, 2000), and MgO's barriers on GaN are 2.3 eV for holes and 0.1 for electrons, against a measured 1.2 and 2.8 (Supardan and colleagues, 2019)."], "quench_ps": 14.1, "partly_crystallised": false, "density_g_cm3": 3.461, "optical_permittivity_zz": 3.592, "gap_ev": {"r2scan": 3.567, "hse06": 4.619, "dielectric_dependent_pbe0": 5.65, "dielectric_dependent_pbe0_with_vibrations": 5.457}, "cations": {"Nb": {"anions_around": 5.364, "median_bond_angstrom": 1.941}, "Si": {"anions_around": 4.0, "median_bond_angstrom": 1.626}}, "largest_force_left_ev_angstrom": 0.064, "structure_from_learned_potential": {"lattice_angstrom": [[11.911, 0.0, 0.0], [0.0, 11.911, 0.0], [0.0, 0.0, 11.911]], "sites_fractional": [["Nb", 0.4822, 0.0254, 0.8612], ["O", 0.7936, 0.3293, 0.2933], ["O", 0.486, 0.7682, 0.2557], ["Nb", 0.1389, 0.3949, 0.68], ["O", 0.8898, 0.8525, 0.3277], ["O", 0.0002, 0.2639, 0.3775], ["O", 0.5932, 0.2845, 0.4041], ["O", 0.6715, 0.116, 0.2981], ["O", 0.174, 0.2821, 0.2651], ["O", 0.0296, 0.1242, 0.5442], ["O", 0.3941, 0.3566, 0.4049], ["O", 0.1367, 0.0748, 0.3572], ["O", 0.4059, 0.0267, 0.4008], ["O", 0.7582, 0.7705, 0.9566], ["Si", 0.1116, 0.0334, 0.4857], ["Nb", 0.6406, 0.0437, 0.1291], ["O", 0.3135, 0.3279, 0.8765], ["O", 0.8763, 0.5078, 0.4936], ["Nb", 0.3919, 0.2521, 0.7534], ["Si", 0.9177, 0.866, 0.4616], ["O", 0.9197, 0.3035, 0.591], ["Nb", 0.8125, 0.4256, 0.6136], ["Nb", 0.3372, 0.3348, 0.255], ["O", 0.2408, 0.467, 0.3045], ["O", 0.8203, 0.1551, 0.4644], ["O", 0.5053, 0.0069, 0.1995], ["O", 0.2999, 0.9643, 0.2095], ["Si", 0.6357, 0.7139, 0.9525], ["O", 0.6576, 0.1951, 0.1082], ["O", 0.0686, 0.5773, 0.4004], ["O", 0.7347, 0.5739, 0.6528], ["O", 0.4946, 0.5814, 0.1564], ["Nb", 0.0642, 0.1526, 0.2389], ["Nb", 0.474, 0.8059, 0.736], ["O", 0.3754, 0.0832, 0.7286], ["O", 0.922, 0.6199, 0.8748], ["O", 0.5441, 0.7653, 0.0417], ["O", 0.1232, 0.4023, 0.5168], ["Si", 0.9398, 0.2126, 0.492], ["Nb", 0.0026, 0.6085, 0.5366], ["O", 0.0431, 0.9163, 0.4806], ["Nb", 0.706, 0.0394, 0.4493], ["Nb", 0.5772, 0.4732, 0.0792], ["Si", 0.458, 0.7132, 0.1342], ["O", 0.2308, 0.029, 0.5491], ["O", 0.3526, 0.0525, 0.981], ["Nb", 0.2127, 0.6905, 0.981], ["O", 0.6706, 0.6432, 0.4145], ["O", 0.1929, 0.8618, 0.9989], ["Si", 0.231, 0.6517, 0.7033], ["Nb", 0.6515, 0.2768, 0.2586], ["Nb", 0.9213, 0.7602, 0.9686], ["Nb", 0.6189, 0.6128, 0.5598], ["O", 0.2305, 0.2737, 0.6846], ["O", 0.9046, 0.4276, 0.0083], ["O", 0.5897, 0.059, 0.5389], ["O", 0.0725, 0.6704, 0.0286], ["O", 0.9201, 0.7412, 0.5177], ["O", 0.6761, 0.3712, 0.5714], ["O", 0.5707, 0.7478, 0.605], ["O", 0.6585, 0.9053, 0.3661], ["O", 0.9597, 0.0322, 0.2299], ["O", 0.9534, 0.2416, 0.1469], ["O", 0.2779, 0.5387, 0.9643], ["O", 0.3933, 0.879, 0.8489], ["O", 0.3697, 0.177, 0.2445], ["O", 0.5694, 0.9486, 0.7612], ["Si", 0.3386, 0.417, 0.9747], ["O", 0.3138, 0.371, 0.1007], ["O", 0.5142, 0.3613, 0.2058], ["O", 0.4779, 0.4242, 0.9702], ["O", 0.3569, 0.7004, 0.6925], ["O", 0.7129, 0.4046, 0.1263], ["O", 0.9907, 0.4554, 0.2383], ["O", 0.5904, 0.0091, 0.984], ["O", 0.4752, 0.3663, 0.6919], ["O", 0.9446, 0.8373, 0.1119], ["O", 0.1872, 0.6964, 0.8249], ["O", 0.1379, 0.6739, 0.607], ["O", 0.5021, 0.1875, 0.8502], ["O", 0.989, 0.5103, 0.6743], ["O", 0.4258, 0.2112, 0.573], ["Nb", 0.1042, 0.4197, 0.3575], ["Nb", 0.5043, 0.3472, 0.523], ["O", 0.9687, 0.8568, 0.8755], ["O", 0.3303, 0.7196, 0.0949], ["O", 0.8178, 0.9388, 0.5162], ["O", 0.4201, 0.902, 0.6066], ["Nb", 0.6377, 0.761, 0.3104], ["O", 0.7695, 0.9576, 0.158], ["Nb", 0.9338, 0.4677, 0.857], ["Nb", 0.3899, 0.0423, 0.5617], ["O", 0.0652, 0.3813, 0.8247], ["Nb", 0.2433, 0.9903, 0.0643], ["O", 0.7226, 0.7255, 0.1985], ["O", 0.1399, 0.1052, 0.1063], ["O", 0.501, 0.511, 0.5323], ["O", 0.2379, 0.5123, 0.7073], ["Nb", 0.8841, 0.3763, 0.1613], ["O", 0.6493, 0.5808, 0.988], ["O", 0.8152, 0.406, 0.7797], ["Si", 0.8918, 0.9155, 0.2064], ["Si", 0.3946, 0.0447, 0.2692], ["O", 0.5745, 0.7211, 0.8312]]}, "structure_after_r2scan": {"lattice_angstrom": [[11.601, -0.156, -0.034], [-0.156, 12.005, -0.167], [-0.034, -0.167, 11.94]], "sites_fractional": [["Nb", 0.4808, 0.0297, 0.8586], ["O", 0.794, 0.3387, 0.2935], ["O", 0.4866, 0.7664, 0.2633], ["Nb", 0.1259, 0.3842, 0.6727], ["O", 0.8828, 0.8431, 0.3226], ["O", 0.9999, 0.2661, 0.3803], ["O", 0.5897, 0.278, 0.4043], ["O", 0.6794, 0.1175, 0.2988], ["O", 0.1727, 0.2838, 0.2631], ["O", 0.0331, 0.1207, 0.5389], ["O", 0.3912, 0.3527, 0.4097], ["O", 0.1457, 0.0812, 0.3528], ["O", 0.404, 0.0237, 0.3977], ["O", 0.7557, 0.7808, 0.9632], ["Si", 0.1176, 0.0341, 0.477], ["Nb", 0.6406, 0.0436, 0.13], ["O", 0.3048, 0.3202, 0.8752], ["O", 0.8816, 0.4987, 0.4869], ["Nb", 0.3883, 0.2496, 0.7517], ["Si", 0.9191, 0.866, 0.4547], ["O", 0.9508, 0.3102, 0.6021], ["Nb", 0.8199, 0.4269, 0.6128], ["Nb", 0.3423, 0.334, 0.2525], ["O", 0.2518, 0.4682, 0.3007], ["O", 0.8177, 0.1705, 0.4823], ["O", 0.504, 0.0043, 0.2002], ["O", 0.292, 0.9652, 0.2036], ["Si", 0.6312, 0.7189, 0.9569], ["O", 0.6578, 0.196, 0.1127], ["O", 0.0743, 0.5811, 0.4034], ["O", 0.7467, 0.5737, 0.6484], ["O", 0.4931, 0.5804, 0.1582], ["Nb", 0.0601, 0.1542, 0.2402], ["Nb", 0.475, 0.8077, 0.7345], ["O", 0.3733, 0.0807, 0.7264], ["O", 0.9093, 0.6236, 0.8781], ["O", 0.5354, 0.7653, 0.0459], ["O", 0.1347, 0.4061, 0.5088], ["Si", 0.9488, 0.2168, 0.4979], ["Nb", 0.0018, 0.6144, 0.5356], ["O", 0.0504, 0.9145, 0.4641], ["Nb", 0.7093, 0.047, 0.4479], ["Nb", 0.5793, 0.4776, 0.077], ["Si", 0.4545, 0.7101, 0.1416], ["O", 0.2355, 0.0268, 0.5463], ["O", 0.3465, 0.0536, 0.9799], ["Nb", 0.2084, 0.6802, 0.987], ["O", 0.6748, 0.6457, 0.4128], ["O", 0.1973, 0.8509, 0.9958], ["Si", 0.2303, 0.6421, 0.7063], ["Nb", 0.6512, 0.2782, 0.2604], ["Nb", 0.9217, 0.7653, 0.9711], ["Nb", 0.6261, 0.6141, 0.5583], ["O", 0.2227, 0.2697, 0.679], ["O", 0.9097, 0.4281, 0.0066], ["O", 0.588, 0.0583, 0.5384], ["O", 0.0633, 0.6653, 0.0337], ["O", 0.9171, 0.7449, 0.5147], ["O", 0.6793, 0.368, 0.5714], ["O", 0.5814, 0.7475, 0.6093], ["O", 0.6622, 0.9112, 0.3637], ["O", 0.9449, 0.0377, 0.2527], ["O", 0.9489, 0.2415, 0.1478], ["O", 0.2711, 0.5288, 0.9698], ["O", 0.3895, 0.8836, 0.8425], ["O", 0.3726, 0.1762, 0.2449], ["O", 0.5735, 0.9535, 0.7617], ["Si", 0.3327, 0.4095, 0.9752], ["O", 0.3102, 0.3603, 0.0986], ["O", 0.5141, 0.3657, 0.2093], ["O", 0.4757, 0.421, 0.9708], ["O", 0.3593, 0.6942, 0.6943], ["O", 0.715, 0.4095, 0.1229], ["O", 0.9956, 0.4578, 0.2366], ["O", 0.5877, 0.0117, 0.9845], ["O", 0.4712, 0.3673, 0.6948], ["O", 0.9558, 0.8533, 0.1116], ["O", 0.1871, 0.6825, 0.83], ["O", 0.1381, 0.6761, 0.6111], ["O", 0.5018, 0.1909, 0.8502], ["O", 0.9818, 0.519, 0.6733], ["O", 0.4267, 0.2076, 0.5759], ["Nb", 0.1102, 0.4232, 0.3556], ["Nb", 0.5026, 0.345, 0.5256], ["O", 0.9743, 0.8536, 0.8749], ["O", 0.3217, 0.7113, 0.107], ["O", 0.8267, 0.9496, 0.5084], ["O", 0.4227, 0.8966, 0.6032], ["Nb", 0.6442, 0.7633, 0.3117], ["O", 0.765, 0.951, 0.1555], ["Nb", 0.9306, 0.4736, 0.8572], ["Nb", 0.399, 0.0371, 0.5593], ["O", 0.0615, 0.3876, 0.8212], ["Nb", 0.2347, 0.9864, 0.0588], ["O", 0.7191, 0.7231, 0.1937], ["O", 0.1235, 0.094, 0.1074], ["O", 0.5058, 0.5091, 0.5362], ["O", 0.2304, 0.5054, 0.7009], ["Nb", 0.8861, 0.3786, 0.1562], ["O", 0.6465, 0.5866, 0.9868], ["O", 0.8119, 0.4046, 0.7784], ["Si", 0.8893, 0.9173, 0.2094], ["Si", 0.3903, 0.0446, 0.2678], ["O", 0.5712, 0.7265, 0.8347]]}, "run_times": ["r²SCAN and HSE06 on the channel's crystal in our DFT code (4 atoms): 11 s on 16 vCPUs (Intel Xeon).", "melt and quench of the insulator on the channel with PET-MAD, 10 runs (291 atoms): 692 to 1,938 s each on 16 vCPUs (AMD EPYC, Intel Xeon).", "r²SCAN relaxation of the stack in our DFT code, 10 runs (381 atoms): 486 to 2,155 s each on 16 vCPUs (AMD EPYC, Intel Xeon).", "melt, quench and vibrations of the glass with PET-MAD, on its energy's gradient, 6 runs (104 atoms): 2,928 to 3,468 s each on 4 vCPUs (AMD EPYC, Intel Xeon).", "r²SCAN relaxation of the glass in our DFT code, 6 runs (104 atoms): 152 to 930 s each on 16 vCPUs (AMD EPYC, Intel Xeon).", "levels of the glass in our DFT code, once with HSE06 and twice with dielectric-dependent PBE0, 6 runs (104 atoms): 268 to 694 s each on 16 vCPUs (AMD EPYC, Intel Xeon)."]}